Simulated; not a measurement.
{"formula": "TiCrRh6", "space_group": "P4/mmm", "property": "relaxed structure and formation energy", "method": {"name": "r²SCAN", "program": "dft", "known_error": "On magnetic metals in our tests, it missed measured formation enthalpies by 0.08 eV per atom and volumes by 2% on average. Its competing phases and elements may have used any of our builds. Put on one zero, their energies agreed within 0.13 meV per atom in nine of ten, but about one magnetic run in fifty ended in another state."}, "notes": ["A learned potential took the relaxation's first steps, and DFT finished it. No distortion of lower symmetry was looked for, except any that an order of spins or orbitals brings, so the crystal may be unstable against one.", "The hull is built from a list of measured and predicted phases of these elements, in the same method. Most of those were relaxed by a learned potential and then loosely by DFT, which in a few left the potential's cell as it was.", "In our tests the cohesive energies of 22 transition metals missed by 0.4 eV per atom on average, and a compound carries its elements' errors in proportion.", "The states at the Fermi level are averaged over about 0.1 eV.", "A label such as Rh1 counts that element's sites, in the structure's order.", "The formation energy is relative to ω-Ti (lower in r²SCAN than its usual form), antiferromagnetic bcc Cr and fcc Rh.", "Our list of phases has no other structure of this formula, so none was compared.", "r²SCAN puts the magnetic metals Cr, Fe and Co too low in energy beside many of their compounds, so one that has been made can seem unstable, most of all where that element is among its competing phases. In our tests, the formation energies of CoSb, Co₂P, Zr₂Co, HfCo₂, FeGe, FeSi and Cr₃Si lay about 0.1 to 0.2 eV per atom above measured ones, but those of Pt's alloys with Cr or Fe (CrPt₃, FePt, FePt₃ and Fe₃Pt) lay about as far below.", "r²SCAN can give a metal moments that are too large, or that the real one lacks, and can choose the wrong order."], "structure": {"cell": {"a": 5.376, "c": 3.807}, "sites": [["Ti", "1a", 0, 0, 0], ["Cr", "1c", 0.5, 0.5, 0], ["Rh", "2f", 0, 0.5, 0], ["Rh", "4k", 0.2527, 0.2527, 0.5]], "relaxed_in": "r²SCAN", "before_relaxation": {"source": "a calculated one from the Alexandria database", "space_group": "P4/mmm", "cell": {"a": 5.41, "c": 3.819}, "sites": [["Ti", "1a", 0, 0, 0], ["Cr", "1c", 0.5, 0.5, 0], ["Rh", "2f", 0, 0.5, 0], ["Rh", "4k", 0.2548, 0.2548, 0.5]]}}, "values": {"formation_energy_eV_per_atom": -0.395, "energy_above_hull_meV_per_atom": 17, "cohesive_energy_eV_per_atom": 5.5, "band_gap_eV": 0.0, "states_at_fermi_level_per_eV_per_atom": 0.86, "unenhanced_sommerfeld_coefficient_mJ_per_K2_per_mol_of_atoms": 2.03, "density_g_per_cm3": 10.83, "volume_Å3_per_atom": 13.75, "magnetic_order": "antiferromagnetic", "kind_of_order_is_decided_in_this_method": true, "net_moment_μB_per_formula_unit": 0.0, "dimensions_of_bonding": 3, "is_polar": false, "nearest_neighbours_Å": {"Rh–Rh": 2.66, "Cr–Rh": 2.68, "Ti–Rh": 2.69}, "neighbours": {"Ti": "12 Rh (4 at 2.69 and 8 at 2.70 Å) [cuboctahedron]", "Cr": "12 Rh (8 at 2.68 and 4 at 2.69 Å) [cuboctahedron]", "Rh1": "2 Ti at 2.69 Å, 2 Cr at 2.69 Å and 8 Rh at 2.69 Å [cuboctahedron]", "Rh2": "8 Rh (2 at 2.66, 4 at 2.69 and 2 at 2.72 Å), 2 Cr at 2.68 Å and 2 Ti at 2.70 Å [cuboctahedron]"}, "shortest_distances_of_other_pairs_Å": {"Ti–Cr": 3.8, "Ti–Ti": 3.81, "Cr–Cr": 3.81}, "lowest_mixture_of_other_formulas": [{"formula": "CrRh3", "space_group": "Pm-3m", "share_of_atoms": 0.5, "formation_energy_eV_per_atom": -0.155, "structure_is_from": "the Materials Project"}, {"formula": "TiRh3", "space_group": "Pm-3m", "share_of_atoms": 0.5, "formation_energy_eV_per_atom": -0.671, "structure_is_from": "the Materials Project"}], "energy_above_that_mixture_meV_per_atom": 17}, "run_times": {"relaxation_and_ground_state": ["The learned potential PET-OMat, first guess at the structure, which DFT may not use (8 atoms): 10 s on 4 vCPUs (AMD EPYC).", "r²SCAN single point, 7 runs: from 8 s (8 atoms, 384 k-points, light settings) to 31 s (8 atoms, 784 k-points, spin-polarised) on 4 vCPUs (AMD EPYC), summing to 2.3 min.", "r²SCAN single point, 3 runs (16 atoms, spin-polarised): from 13 s (192 k-points, light settings) to 20 s (392 k-points) on 16 vCPUs (AMD EPYC), summing to 47 s.", "r²SCAN relaxation (8 atoms, 350 k-points, spin-polarised, 5 steps): 11 s on 16 vCPUs (AMD EPYC).", "r²SCAN single point with band energies (16 atoms, 392 k-points, bands at 100 k-points, spin-polarised): 38 s on 16 vCPUs (AMD EPYC).", "Together these used 35 vCPU-minutes."]}}